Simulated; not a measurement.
{"reaction": "IrCp(CO)(NCMe) → IrCp(NCMe) + CO", "what": "Loss of CO from (acetonitrile)(carbonyl)(cyclopentadienyl)iridium as a neutral molecule, in the gas", "ligands": {"Cp": "cyclopentadienyl", "CO": "carbonyl", "NCMe": "acetonitrile"}, "about": "Each species is calculated as one uncharged molecule in vacuum, in its lowest form found, whatever its form in a real solid, liquid or vapour. Molecules are chosen to fill series, and some have never been made.", "series": ["Loss of CO from MCp(CO)(NCMe) as a neutral molecule, in the gas", "Loss of CO from IrCp(CO)Z (Z neutral) as a neutral molecule, in the gas"], "method": {"program": "The DFT code, in Gaussian basis sets, with all electrons and scalar relativity (X2C).", "structures": "Shapes, conformers and spins were searched with the learned potential OrbMol-v2. The lowest few of each spin were then relaxed in PBE0-D3(BJ), which also gave the harmonic vibrations. That used x2c-TZVPPall on C and H, and the energies' basis on other atoms.", "energies": "Single points on those structures, each with a search for lower electronic states, in x2c-TZVPPall (quadruple zeta from K on) with added diffuse functions, and with no counterpoise correction. Open shells are unrestricted, and so is a singlet where that lowers it. Each species has the spin that is lowest in ωB97M-V, which is the main method. ωB97M(2) is a double hybrid. Its second-order term can fail badly for a partly filled d shell, above all in the first row.", "CCSD(T)": "On restricted Hartree–Fock orbitals, in x2c-TZVPPall, plus MP2's change on going to x2c-QZVPPall with added diffuse functions. Hf to Hg instead have cc-pwCVTZ-PP and cc-pwCVQZ-PP, with core potentials. The valence is correlated, with any shells just under it, and the rest is frozen. It isn't extrapolated to a complete basis.", "thermal_terms": "An ideal gas at 1 bar, of rigid rotors with PBE0-D3(BJ)'s unscaled harmonic vibrations. The entropy of modes under about 100 cm⁻¹ is damped by Grimme's formula. Only one conformer counts, so entropies and free energies of floppy molecules are rough. All the methods share these terms, and the spin–orbit shift.", "charges_and_bond_orders": "Intrinsic charges and spin populations come from the DFT code's own form of intrinsic atomic orbitals, and bond orders are Wiberg–Mayer indices in similar orbitals.", "spin_orbit_coupling": "Its shift is that of self-consistent two-component PBE0, in a triple-zeta basis with spin–orbit core potentials on heavy atoms. A light degenerate radical has its first-order lowering instead, and a free F, Cl or Br atom has its hydride's shift plus that lowering (an atom's from the DFT code's built-in PBE atom)."}, "check_against_measurements": "This reaction counts as unchecked, as the check had too few cases like it. On 25 measured binding enthalpies of neutral ligands (mostly CO on transition metals, and amines and ethers on group 13), ωB97M-V is off by a mean of 13 kJ/mol (12%), and misses the marks that were set beforehand.", "check_of_the_search": "Of 139 random reactions that were searched again, with 2.5 times the effort and other random starts, 0 of 263 species and 2 of 32 saddles came out over 4 kJ/mol lower. The largest fall in a barrier was 41 kJ/mol (13%). The reaction enthalpies moved by a mean of 0.1 kJ/mol (0.04%). That leaves out 1 whose repeat hadn't ended.", "the_broken_bond_in_PBE0-D3(BJ)": {"ligand": "CO", "distances_Å": {"Ir–C": 1.819}, "bond_order": 1.28, "relaxed_force_constant_N_per_m": 468, "ligand's_intrinsic_charge_e": -0.21, "ligand's_Bader_charge_e": -0.27, "electronic_energy_to_part_the_unrelaxed_fragments_kJ_per_mol": 322, "their_relaxation_afterwards_kJ_per_mol": {"the rest": -18, "the ligand": -6}}, "species": [{"species": "IrCp(CO)(NCMe)", "name": "(acetonitrile)(carbonyl)(cyclopentadienyl)iridium", "formula": "C8H8IrNO", "spin": "singlet", "spins_tried": ["singlet", "triplet"], "starts_relaxed": {"by the learned potential": 37, "by DFT, until clearly higher": 2}, "in_PBE0-D3(BJ)": {"bonds_to_the_centre": [{"ligand": "Cp", "count": 1, "binds": "by 5 of its 5 possible donor atoms", "distances_Å": {"Ir–C": [2.202, 2.208, 2.27, 2.3, 2.301]}, "sum_of_those_bonds'_orders": 1.2, "ligand's_intrinsic_charge_e": -0.46}, {"ligand": "CO", "count": 1, "distances_Å": {"Ir–C": 1.819}, "bond_order": 1.28, "relaxed_force_constant_N_per_m": 468, "ligand's_intrinsic_charge_e": -0.21}, {"ligand": "NCMe", "count": 1, "distances_Å": {"Ir–N": 1.947}, "bond_order": 0.6, "relaxed_force_constant_N_per_m": 267, "ligand's_intrinsic_charge_e": 0.06}], "angles_degrees": {"C–Ir–Cp": [138], "C–Ir–N": [89], "Cp–Ir–N": [133]}, "centre's_charge_e": {"intrinsic": 0.6, "Bader": 0.58}, "dipole_moment_D": 5.21, "highest_filled_level_eV": -4.72, "orbital_gap_eV": 4.2, "zero_point_energy_kJ_per_mol": 367.6, "entropy_at_298_K_J_per_mol_K": 459, "strongest_harmonic_infrared_bands_[cm⁻¹,km/mol]": [[613, 29], [795, 54], [1000, 40], [2051, 1063], [2376, 249]], "atoms_Å": "Ir 0.000 0.000 0.000; C -0.770 -1.167 1.826; C -1.177 -1.760 0.604; C 0.000 -2.206 -0.096; C 1.133 -1.881 0.689; C 0.653 -1.174 1.830; H -1.413 -0.751 2.584; H -2.193 -1.907 0.276; H 0.007 -2.736 -1.035; H 2.163 -2.088 0.449; H 1.274 -0.749 2.604; C -0.707 0.686 -1.529; O -1.151 1.128 -2.500; C 2.081 3.966 0.749; C 1.419 2.705 0.510; N 0.888 1.705 0.310; H 1.507 4.776 0.297; H 3.085 3.966 0.318; H 2.159 4.154 1.821"}}, {"species": "IrCp(NCMe)", "name": "(acetonitrile)(cyclopentadienyl)iridium", "formula": "C7H8IrN", "spin": "triplet", "⟨S²⟩_in_ωB97M-V": 2.012, "spins_tried": ["singlet", "triplet"], "electronic_energies_of_other_low_spins_over_this_one_kJ_per_mol": {"broken-symmetry singlet (a mixture of spins, with ⟨S²⟩ = 0.96 in ωB97M-V)": {"ωB97M-V": 22.4, "PBE0-D3(BJ)": 21.8, "r²SCAN-D4": 21.0, "ωB97M(2)": 20.9}}, "starts_relaxed": {"by the learned potential": 98, "by DFT, until clearly higher": 3}, "in_PBE0-D3(BJ)": {"bonds_to_the_centre": [{"ligand": "Cp", "count": 1, "binds": "by 5 of its 5 possible donor atoms", "distances_Å": {"Ir–C": [2.171, 2.202, 2.203, 2.258, 2.259]}, "sum_of_those_bonds'_orders": 1.74, "ligand's_intrinsic_charge_e": -0.42}, {"ligand": "NCMe", "count": 1, "distances_Å": {"Ir–N": 1.923}, "bond_order": 0.68, "relaxed_force_constant_N_per_m": 270, "ligand's_intrinsic_charge_e": 0.01}], "angles_degrees": {"Cp–Ir–N": [149]}, "centre's_charge_e": {"intrinsic": 0.41, "Bader": 0.36}, "centre's_intrinsic_spin_population": 1.3, "dipole_moment_D": 4.39, "highest_filled_level_eV": -4.39, "orbital_gap_eV": 2.91, "zero_point_energy_kJ_per_mol": 341.3, "entropy_at_298_K_J_per_mol_K": 432, "strongest_harmonic_infrared_bands_[cm⁻¹,km/mol]": [[800, 33], [994, 76], [1016, 30], [2287, 450], [3046, 32]], "atoms_Å": "Ir 0.000 0.000 0.000; C 2.180 0.239 -0.212; C 1.885 -0.790 0.733; C 1.204 -0.187 1.834; C 1.085 1.208 1.570; C 1.687 1.470 0.308; H 2.698 0.110 -1.149; H 2.160 -1.828 0.648; H 0.854 -0.695 2.718; H 0.606 1.933 2.208; H 1.745 2.430 -0.180; C -3.987 1.389 -1.623; C -2.710 0.969 -1.100; N -1.688 0.618 -0.683; H -4.087 1.090 -2.668; H -4.800 0.933 -1.053; H -4.086 2.474 -1.561"}}, {"species": "CO", "name": "carbon monoxide", "formula": "CO", "smiles": "[C-]#[O+]", "spin": "singlet"}], "run_times": ["search over shapes, conformers and spins, with the learned potential OrbMol-v2, 3 runs (2 to 19 atoms): 11 to 149 s each on 4 vCPUs (AMD EPYC, Intel Xeon).", "PBE0-D3(BJ) relaxations and vibrations, in the DFT code, 2 runs (17 to 19 atoms): 584 to 1,221 s each on 8 vCPUs (AMD EPYC).", "single points in four functionals, with PBE0's charges and bond orders, in the DFT code, 3 runs (17 to 19 atoms): 198 to 469 s each on 8 vCPUs (AMD EPYC).", "PBE0-D3(BJ) relaxations and vibrations, in the DFT code (2 atoms): 6 s on 4 vCPUs (AMD EPYC).", "single points in four functionals, with PBE0's charges and bond orders, in the DFT code (2 atoms): 9 s on 4 vCPUs (AMD EPYC).", "PBE0 single points without and with spin–orbit coupling, in the DFT code, 2 runs (17 to 19 atoms): 16 to 74 s each on 8 vCPUs (AMD EPYC).", "CCSD(T) in a triple-zeta basis, and MP2 in a quadruple-zeta one, in the DFT code, 2 runs (17 to 19 atoms): 26 to 96 s each on one H200.", "PBE0 single points without and with spin–orbit coupling, in the DFT code (2 atoms): 3 s on 4 vCPUs (AMD EPYC).", "CCSD(T) in a triple-zeta basis, and MP2 in a quadruple-zeta one, in the DFT code (2 atoms): 3 s on 4 vCPUs (AMD EPYC).", "PBE0-D3(BJ) single points of the two unrelaxed fragments, in the DFT code (17 atoms): 17 s on 8 vCPUs (AMD EPYC)."]}